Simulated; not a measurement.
{"formula": "RbPrIn2Br6", "space_group": "R3", "property": "effective masses", "method": {"name": "r²SCAN+rVV10 without spin–orbit coupling or phonons, as the bare bands' conductivity masses, averaged over each edge's carriers at 300 K", "program": "Our DFT code and BoltzTraP2 26.3.1"}, "notes": ["A carrier's mass is the harmonic mean over directions.", "The distance to the next band is the least at one k-point, among the states within 0.1 eV of the edge.", "Spin–orbit coupling on its heavy atoms can change the masses markedly.", "Real 4f levels, which are left out, can lie within the gap, and then take the place of a band edge.", "Coordinates of k are in the reciprocal axes of the conventional cell.", "The remaining notes are on the crystal's structure and ground state.", "Pr is calculated as trivalent, with its 4f electrons held in the core, so their moment and levels are left out. Its PAW file is pslibrary's, regenerated with an added f projector that was set by agreement with VASP.", "The gap in r²SCAN+rVV10 is usually too narrow, but the 4f levels that are left out, above all Pr's and Tb's, can really lie inside a wide gap, and make the real one narrower still."], "caution": "Some of these results are doubtful; see the notes after them.", "structure": {"cell": {"a": 8.367, "c": 18.758}, "sites": [["Rb", "3a", 0, 0, 0], ["Pr", "3a", 0, 0, 0.471], ["In", "3a", 0, 0, 0.2469], ["In", "3a", 0, 0, 0.767], ["Br", "9b", 0.0191, 0.7469, 0.3666], ["Br", "9b", 0.0027, 0.3988, 0.2115]], "relaxed_in": "r²SCAN+rVV10", "starting_structure": "a calculated one from the Alexandria database"}, "values": {"electron_mass_mₑ": 2.1, "electron_masses_by_direction_mₑ": {"in the ab plane": 2.1, "along c": 2.0}, "electron_density_of_states_mass_mₑ": 5.9, "effective_density_of_conduction_states_at_300_K_per_cm3": 3.6e+20, "conduction_bottom_at": "near k = (0.52, −0.36, 0.89)", "distance_to_the_next_conduction_band_eV": 0.03, "hole_mass_mₑ": 3.1, "hole_masses_by_direction_mₑ": {"in the ab plane": 2.1, "along c": 20}, "hole_density_of_states_mass_mₑ": 3.1, "effective_density_of_valence_states_at_300_K_per_cm3": 1.4e+20, "valence_top_at": "Γ", "distance_to_the_next_valence_band_eV": 0.3}, "ground_state": {"method": "r²SCAN+rVV10", "program": "our DFT code", "energy_above_hull_meV_per_atom": 85, "magnetic_order_without_4f_moments": "none"}, "notes_on_the_results": {"notes": ["The remaining notes are on the crystal's structure and ground state.", "The crystal's relaxation moved far from the starting structure."], "on_the_method": {"known_error": "We have no test on bands as narrow as its holes', whose masses depend strongly on the functional, and whose real carriers often hop as small polarons."}}, "run_times": {"this_property": ["Our DFT code, r²SCAN+rVV10 single point with band energies, 2 runs (10 atoms, 3×3×3 k-mesh): 5 s (bands at 1 k-point) and 8 s (bands at 30 k-points) on 4 vCPUs (AMD EPYC).", "Our DFT code, r²SCAN+rVV10 single point with band energies, 4 runs (10 atoms, 3×3×3 k-mesh): from 8 s (bands at 254 k-points) to 19 s (bands at 320 k-points) on 16 vCPUs (AMD EPYC), summing to 53 s.", "BoltzTraP2, band interpolation and Boltzmann transport (10 atoms, 6 bands, 476 irreducible k-points): 5 s on 4 vCPUs (AMD EPYC).", "Together these used 15 vCPU-minutes."]}}